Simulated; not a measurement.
{"series": "Core levels after adsorption of compounds of Al on hydroxylated anatase TiO₂(001), with 4.7 terminal OH per nm²", "what_changes": "the ligands", "about": "These values are gathered from the members' own records, and the series may have further members that aren't given here. A pair of members is compared in the methods that have both. The methods disagree on it if two put it in opposite orders, each by more than any stated margin, and it's otherwise too close to tell if one is within that margin. Signs are counted likewise. A percentage is null where the mean size is within the margin. Agreement between methods doesn't show that they're right.", "quantities": [{"quantity": "Al 2p3/2 binding energy from the clean face's vacuum level, in eV", "methods_and_checks": ["Plane-wave PAW DFT in VASP 6.6.1, as the difference of total energies with and without a core hole, corrected on a surface for the hole's periodic images. Each functional takes the same structure, which r²SCAN+rVV10 in our DFT code relaxed, mostly from a learned potential's proposal. Each element's binding energies are tied to one measured line, so the functionals' agreement on their size shows little, and it's their changes between members that test them. The runs have a frozen core, and on our test molecules r²SCAN's 2p shifts of Al, Si, P and S were on average 6 to 7% larger than all-electron PySCF's, by up to 0.6 eV, and some metals' were off by as large a share or more. A small shift whose initial- and final-state parts nearly cancel can be off by a larger one. A member with unlike atoms of an element gives the sort that its note names. Unless the quantity names an element, that atom can be of another element from one member to the next, as the one that binds comes first. Outside metals each face has its own zero, its vacuum level, so a change of binding energy between faces includes that of their potentials, and spectra wouldn't show it as it stands. Members can differ in their site and coverage, and their own records have the known errors."], "members": [{"member": "AlCl3", "note": "2p3/2 of Al in AlCl3, bonded to 3 Cl, and to O of the surface; its sort is unchecked against measurements", "r²SCAN": 80.23, "HSE06": 80.21, "PBEsol": 79.98}, {"member": "AlMe2Cl", "note": "2p3/2 of Al in AlMe2Cl, bonded to 2 C and Cl, and to O of the surface; its sort is unchecked against measurements", "r²SCAN": 78.34, "HSE06": 78.3, "PBEsol": 78.22}, {"member": "AlMe3", "note": "2p3/2 of Al in AlMe3, bonded to 3 C, and to O of the surface; its sort is unchecked against measurements", "r²SCAN": 77.38, "HSE06": 77.32, "PBEsol": 77.31}], "agreement": {"margin": 0.1, "all methods": {"on_each_member's_sign": {"agree": 3, "disagree": 0}, "on_each_pair's_order": {"agree": 3, "disagree": 0}}, "HSE06 against r²SCAN": {"on_each_member's_sign": {"agree": 3, "disagree": 0}, "on_each_pair's_order": {"agree": 3, "disagree": 0}, "mean_difference": -0.04, "mean_absolute_difference_as_percent_of_the_mean_size": 0.1, "mean_absolute_difference_in_changes_between_members_as_percent_of_their_mean_size": 1.4}, "PBEsol against r²SCAN": {"on_each_member's_sign": {"agree": 3, "disagree": 0}, "on_each_pair's_order": {"agree": 3, "disagree": 0}, "mean_difference": -0.147, "mean_absolute_difference_as_percent_of_the_mean_size": 0.2, "mean_absolute_difference_in_changes_between_members_as_percent_of_their_mean_size": 6.3}}}, {"quantity": "shift of the named atom's line from the free molecule's, in eV", "methods_and_checks": ["Plane-wave PAW DFT in VASP 6.6.1, as the difference of total energies with and without a core hole, corrected on a surface for the hole's periodic images. Each functional takes the same structure, which r²SCAN+rVV10 in our DFT code relaxed, mostly from a learned potential's proposal. Each element's binding energies are tied to one measured line, so the functionals' agreement on their size shows little, and it's their changes between members that test them. The runs have a frozen core, and on our test molecules r²SCAN's 2p shifts of Al, Si, P and S were on average 6 to 7% larger than all-electron PySCF's, by up to 0.6 eV, and some metals' were off by as large a share or more. A small shift whose initial- and final-state parts nearly cancel can be off by a larger one. A member with unlike atoms of an element gives the sort that its note names. Unless the quantity names an element, that atom can be of another element from one member to the next, as the one that binds comes first. Outside metals each face has its own zero, its vacuum level, so a change of binding energy between faces includes that of their potentials, and spectra wouldn't show it as it stands. Members can differ in their site and coverage, and their own records have the known errors."], "members": [{"member": "AlCl3", "note": "2p3/2 of Al in AlCl3, bonded to 3 Cl, and to O of the surface; counted from free AlCl3's Al bonded to 3 Cl; its sort is unchecked against measurements", "r²SCAN": -2.41, "HSE06": -2.43, "PBEsol": -2.43}, {"member": "AlMe2Cl", "note": "2p3/2 of Al in AlMe2Cl, bonded to 2 C and Cl, and to O of the surface; counted from free AlMe2Cl's Al bonded to 2 C and Cl; its sort is unchecked against measurements", "r²SCAN": -2.12, "HSE06": -2.13, "PBEsol": -2.15}, {"member": "AlMe3", "note": "2p3/2 of Al in AlMe3, bonded to 3 C, and to O of the surface; counted from free AlMe3's Al bonded to 3 C; its sort is unchecked against measurements", "r²SCAN": -1.96, "HSE06": -1.98, "PBEsol": -2.01}], "agreement": {"margin": 0.1, "all methods": {"on_each_member's_sign": {"agree": 3, "disagree": 0}, "on_each_pair's_order": {"agree": 3, "disagree": 0}}, "HSE06 against r²SCAN": {"on_each_member's_sign": {"agree": 3, "disagree": 0}, "on_each_pair's_order": {"agree": 3, "disagree": 0}, "mean_difference": -0.0167, "mean_absolute_difference_as_percent_of_the_mean_size": 0.8, "mean_absolute_difference_in_changes_between_members_as_percent_of_their_mean_size": 2.2}, "PBEsol against r²SCAN": {"on_each_member's_sign": {"agree": 3, "disagree": 0}, "on_each_pair's_order": {"agree": 3, "disagree": 0}, "mean_difference": -0.0333, "mean_absolute_difference_as_percent_of_the_mean_size": 1.5, "mean_absolute_difference_in_changes_between_members_as_percent_of_their_mean_size": 6.7}}}, {"quantity": "Cl 2p3/2 binding energy from the clean face's vacuum level, in eV", "methods_and_checks": ["Plane-wave PAW DFT in VASP 6.6.1, as the difference of total energies with and without a core hole, corrected on a surface for the hole's periodic images. Each functional takes the same structure, which r²SCAN+rVV10 in our DFT code relaxed, mostly from a learned potential's proposal. Each element's binding energies are tied to one measured line, so the functionals' agreement on their size shows little, and it's their changes between members that test them. The runs have a frozen core, and on our test molecules r²SCAN's 2p shifts of Al, Si, P and S were on average 6 to 7% larger than all-electron PySCF's, by up to 0.6 eV, and some metals' were off by as large a share or more. A small shift whose initial- and final-state parts nearly cancel can be off by a larger one. A member with unlike atoms of an element gives the sort that its note names. Unless the quantity names an element, that atom can be of another element from one member to the next, as the one that binds comes first. Outside metals each face has its own zero, its vacuum level, so a change of binding energy between faces includes that of their potentials, and spectra wouldn't show it as it stands. Members can differ in their site and coverage, and their own records have the known errors."], "members": [{"member": "AlCl3", "note": "2p3/2 of Cl in AlCl3, bonded to Al; its sort is unchecked against measurements", "r²SCAN": 204.37, "HSE06": 204.38, "PBEsol": 204.39}, {"member": "AlMe2Cl", "note": "2p3/2 of Cl in AlMe2Cl, bonded to Al; its sort is unchecked against measurements", "r²SCAN": 203.76, "HSE06": 203.74, "PBEsol": 203.78}], "agreement": {"margin": 0.1, "all methods": {"on_each_member's_sign": {"agree": 2, "disagree": 0}, "on_each_pair's_order": {"agree": 1, "disagree": 0}}, "HSE06 against r²SCAN": {"on_each_member's_sign": {"agree": 2, "disagree": 0}, "on_each_pair's_order": {"agree": 1, "disagree": 0}, "mean_difference": -0.005, "mean_absolute_difference_as_percent_of_the_mean_size": 0.0, "mean_absolute_difference_in_changes_between_members_as_percent_of_their_mean_size": 4.9}, "PBEsol against r²SCAN": {"on_each_member's_sign": {"agree": 2, "disagree": 0}, "on_each_pair's_order": {"agree": 1, "disagree": 0}, "mean_difference": 0.02, "mean_absolute_difference_as_percent_of_the_mean_size": 0.0, "mean_absolute_difference_in_changes_between_members_as_percent_of_their_mean_size": 0.0}}}, {"quantity": "shift from the substrate's own line, of a surface atom that the species has changed, in eV", "methods_and_checks": ["Plane-wave PAW DFT in VASP 6.6.1, as the difference of total energies with and without a core hole, corrected on a surface for the hole's periodic images. Each functional takes the same structure, which r²SCAN+rVV10 in our DFT code relaxed, mostly from a learned potential's proposal. Each element's binding energies are tied to one measured line, so the functionals' agreement on their size shows little, and it's their changes between members that test them. The runs have a frozen core, and on our test molecules r²SCAN's 2p shifts of Al, Si, P and S were on average 6 to 7% larger than all-electron PySCF's, by up to 0.6 eV, and some metals' were off by as large a share or more. A small shift whose initial- and final-state parts nearly cancel can be off by a larger one. A member with unlike atoms of an element gives the sort that its note names. Unless the quantity names an element, that atom can be of another element from one member to the next, as the one that binds comes first. Outside metals each face has its own zero, its vacuum level, so a change of binding energy between faces includes that of their potentials, and spectra wouldn't show it as it stands. Members can differ in their site and coverage, and their own records have the known errors."], "members": [{"member": "AlCl3", "note": "1s of surface O bonded to H and Ti, and to Al of the species; its sort is unchecked against measurements", "r²SCAN": 1.63, "HSE06": 1.57, "PBEsol": 1.55}, {"member": "AlMe2Cl", "note": "1s of surface O bonded to H and Ti, and to Al of the species; its sort is unchecked against measurements", "r²SCAN": 1.37, "HSE06": 1.3, "PBEsol": 1.29}, {"member": "AlMe3", "note": "1s of surface O bonded to H and Ti, and to Al of the species; its sort is unchecked against measurements", "r²SCAN": 1.2, "HSE06": 1.11, "PBEsol": 1.13}], "agreement": {"margin": 0.1, "all methods": {"on_each_member's_sign": {"agree": 3, "disagree": 0}, "on_each_pair's_order": {"agree": 3, "disagree": 0}}, "HSE06 against r²SCAN": {"on_each_member's_sign": {"agree": 3, "disagree": 0}, "on_each_pair's_order": {"agree": 3, "disagree": 0}, "mean_difference": -0.0733, "mean_absolute_difference_as_percent_of_the_mean_size": 5.2, "mean_absolute_difference_in_changes_between_members_as_percent_of_their_mean_size": 7.0}, "PBEsol against r²SCAN": {"on_each_member's_sign": {"agree": 3, "disagree": 0}, "on_each_pair's_order": {"agree": 3, "disagree": 0}, "mean_difference": -0.0767, "mean_absolute_difference_as_percent_of_the_mean_size": 5.5, "mean_absolute_difference_in_changes_between_members_as_percent_of_their_mean_size": 2.3}}}, {"quantity": "C 1s binding energy from the clean face's vacuum level, in eV", "methods_and_checks": ["Plane-wave PAW DFT in VASP 6.6.1, as the difference of total energies with and without a core hole, corrected on a surface for the hole's periodic images. Each functional takes the same structure, which r²SCAN+rVV10 in our DFT code relaxed, mostly from a learned potential's proposal. Each element's binding energies are tied to one measured line, so the functionals' agreement on their size shows little, and it's their changes between members that test them. The runs have a frozen core, and on our test molecules r²SCAN's 2p shifts of Al, Si, P and S were on average 6 to 7% larger than all-electron PySCF's, by up to 0.6 eV, and some metals' were off by as large a share or more. A small shift whose initial- and final-state parts nearly cancel can be off by a larger one. A member with unlike atoms of an element gives the sort that its note names. Unless the quantity names an element, that atom can be of another element from one member to the next, as the one that binds comes first. Outside metals each face has its own zero, its vacuum level, so a change of binding energy between faces includes that of their potentials, and spectra wouldn't show it as it stands. Members can differ in their site and coverage, and their own records have the known errors."], "members": [{"member": "AlMe2Cl", "note": "1s of C in AlMe2Cl, bonded to 3 H and Al; its sort is unchecked against measurements", "r²SCAN": 288.35, "HSE06": 288.39, "PBEsol": 288.45}, {"member": "AlMe3", "note": "1s of C in AlMe3, bonded to 3 H and Al; its sort is unchecked against measurements", "r²SCAN": 288.05, "HSE06": 288.09, "PBEsol": 288.14}], "agreement": {"margin": 0.1, "all methods": {"on_each_member's_sign": {"agree": 2, "disagree": 0}, "on_each_pair's_order": {"agree": 1, "disagree": 0}}, "HSE06 against r²SCAN": {"on_each_member's_sign": {"agree": 2, "disagree": 0}, "on_each_pair's_order": {"agree": 1, "disagree": 0}, "mean_difference": 0.04, "mean_absolute_difference_as_percent_of_the_mean_size": 0.0, "mean_absolute_difference_in_changes_between_members_as_percent_of_their_mean_size": 0.0}, "PBEsol against r²SCAN": {"on_each_member's_sign": {"agree": 2, "disagree": 0}, "on_each_pair's_order": {"agree": 1, "disagree": 0}, "mean_difference": 0.095, "mean_absolute_difference_as_percent_of_the_mean_size": 0.0, "mean_absolute_difference_in_changes_between_members_as_percent_of_their_mean_size": 3.3}}}]}